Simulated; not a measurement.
{"material": "amorphous SiO₂/largely crystalline HfO₂ with an oxide layer of 50% Ba and 50% Rb", "family": "dipole layers between amorphous silica and largely crystalline hafnia", "design": {"dopant": "Ba", "codopant": "Rb", "share": 50}, "added_cations_1e14_per_cm2": {"Ba": 3.63, "Rb": 3.63}, "method": "Learned potentials made this structure. NEP89 quenched the two films, and PET-MAD relaxed them, and then, with every mass set to 25 u, melted the middle of the stack at 5000 K, held it at 3200 K for 4.5 ps, cooled it to 1400 K in 9 ps and then to 100 K, and relaxed it. r²SCAN at 500 eV (PAW, Γ point, dipole correction) then relaxed it for up to 12 steps, towards 0.12 eV/Å. Atoms tagged 0 stayed where the potentials put them, and those tagged 2 moved as one body. The undoped stacks' and crystalline oxides' values were calculated beforehand in the DFT code, with the same PAW files. A threshold shift is the vacuum step of a blank, which is the same stack with a layer of HfO₂, less this stack's.", "check_against_measurements": "This method missed its check: for six elements, differences between mean shifts were 0.32 V off, where 0.25 was allowed and predicting no change gives 0.44. That supports a large change's direction, and not its size. The other quantities are unchecked. No measured shift was compared for Ba. No measured shift was compared for Rb.", "limits": "There is no silicon channel, gate metal or fixed charge, and the layer was put at the interface by hand. The potentials have no explicit long-range electrostatics. PET-MAD's energies favour large dipoles more than r²SCAN's do, so it probably exaggerates differences between layers. The slab's free faces can set its gap. The melt's height is fixed by an assumed volume for each oxide, which the added thickness mostly repeats.", "note": "This is one small glass. Its step scatters from glass to glass by 0.6 to 1.2 V, depending on the layer, so only the mean of many is a prediction. A state's shares are as the DFT code divides it among the atoms, and another division would give other shares.", "zero_of_the_shifts": "The blank only adds HfO₂ to HfO₂, which should shift nothing, yet its vacuum step lies 0.26 ± 0.05 V from that of the stack with no layer, for an unknown cause. So the zero of these shifts is unsure by about that much, and those from the blank were mostly more negative than the measured ones.", "threshold_shift_of_all_cells_V": {"mean": -1.64, "standard_error": 0.106, "cells": 126, "mean_from_the_stack_with_no_layer": -1.378}, "r2SCAN": {"vacuum_step_hafnia_less_silica_eV": -0.761, "slab_gap_eV": 3.574, "highest_filled_state_shares": {"Si": 0.04, "O": 0.95, "Hf": 0.0, "Rb": 0.01, "Ba": 0.0}, "lowest_empty_state_shares": {"Si": 0.01, "O": 0.39, "Hf": 0.5, "Rb": 0.0, "Ba": 0.1}, "threshold_shift_V": -1.64, "largest_force_left_eV_per_angstrom": 0.077, "dopants": {"Ba": {"effective_coordination_number": 5.15, "oxygen_bond_angstrom": 2.681, "share_of_its_oxygens_on_Si": 0.81, "share_of_its_oxygens_on_Hf": 0.29}, "Rb": {"effective_coordination_number": 6.43, "oxygen_bond_angstrom": 2.957, "share_of_its_oxygens_on_Si": 0.85, "share_of_its_oxygens_on_Hf": 0.3}}, "Si_O_Si_bridges": 38, "oxygens_on_one_Si": 19, "O_O_bonds": 0}, "structure_from_the_learned_potentials": {"cell_angstrom": [10.5, 10.5, 30.0], "elements": "Si O O O O O Si Si Si O O Si O O O O Si O Si O O Si Si O O O Si O O Si O O Si Si O Si O Si O O Si Si Si O O O O O Si O O O O O O O O O Si O O O Si O Si O Si O O O Si O Hf Hf Hf O O O O O O O O O O O O Hf Hf Hf O O Hf Hf Hf O Hf Hf O Hf Hf O O O O O Hf O O O Hf Hf O Hf O O O Hf O Hf O O O O O O O O Hf O O O O O O Hf Hf Hf O Hf O O O O O O Rb O O Ba Rb Rb Ba Rb Ba Ba O O", "tags": "11100010111010010101100000010100011110001100100101010010101101101001010122221122211221111112112221212121112211112111221221111222221221212221112211111111111111", "positions_angstrom": [[9.132, 4.888, 11.624], [9.014, 5.489, 10.084], [4.799, 10.095, 10.359], [1.648, 9.165, 5.829], [3.771, 7.743, 5.451], [7.476, 1.032, 6.092], [9.64, 6.412, 14.248], [8.667, 5.42, 8.505], [7.848, 10.476, 15.198], [1.611, 8.947, 10.703], [3.693, 1.256, 18.34], [5.131, 8.196, 6.238], [9.073, 10.283, 14.06], [7.151, 5.95, 8.385], [3.136, 3.356, 7.394], [3.965, 10.018, 13.929], [9.757, 3.975, 6.482], [1.425, 6.4, 11.126], [4.71, 3.02, 7.366], [0.391, 5.547, 14.746], [2.786, 4.337, 12.083], [0.182, 9.459, 6.445], [2.316, 7.725, 6.147], [6.136, 0.165, 8.114], [9.752, 8.157, 6.107], [8.655, 4.036, 7.671], [6.038, 0.501, 6.554], [3.068, 7.799, 12.676], [9.465, 2.635, 5.677], [1.579, 4.77, 11.14], [4.958, 1.707, 6.428], [1.26, 6.576, 5.728], [10.224, 6.617, 6.292], [2.786, 8.879, 13.891], [3.346, 3.463, 17.065], [4.886, 0.875, 14.206], [7.508, 9.054, 15.985], [5.891, 5.716, 7.396], [1.317, 1.88, 8.696], [0.708, 3.971, 7.2], [5.92, 9.687, 9.387], [4.343, 2.156, 17.09], [0.189, 0.71, 8.854], [9.818, 6.382, 7.864], [4.316, 1.334, 15.702], [0.458, 9.828, 8.021], [9.933, 0.17, 5.729], [6.468, 0.406, 14.479], [9.016, 1.282, 6.445], [9.263, 6.218, 12.644], [6.062, 6.858, 6.222], [10.259, 0.436, 10.334], [9.345, 1.273, 8.066], [4.539, 5.926, 8.288], [3.687, 7.354, 10.152], [2.402, 7.455, 7.757], [0.539, 10.252, 15.857], [9.585, 5.311, 5.554], [2.437, 7.716, 11.15], [1.862, 4.286, 9.598], [4.741, 8.423, 7.809], [2.718, 7.988, 15.218], [0.003, 9.564, 14.481], [5.104, 2.772, 8.91], [7.995, 8.821, 17.543], [5.697, 9.625, 5.731], [1.774, 3.389, 8.265], [0.126, 4.183, 11.652], [5.662, 4.224, 6.796], [4.794, 1.985, 13.105], [3.788, 7.325, 8.564], [7.246, 8.931, 9.743], [4.324, 4.452, 24.109], [7.825, 9.705, 24.128], [6.074, 1.788, 23.013], [7.824, 0.673, 22.735], [5.228, 5.556, 16.293], [9.832, 5.672, 18.681], [6.076, 8.41, 24.497], [4.326, 3.199, 22.524], [7.828, 8.454, 22.542], [0.864, 7.883, 19.436], [9.541, 9.156, 17.701], [6.072, 5.6, 24.542], [6.071, 0.354, 24.549], [2.607, 1.941, 20.78], [5.865, 2.486, 17.5], [4.335, 8.006, 20.427], [7.557, 0.182, 20.235], [4.269, 5.284, 18.122], [6.157, 7.016, 20.825], [4.324, 0.672, 22.727], [0.792, 9.515, 20.461], [0.884, 6.0, 20.227], [4.324, 9.707, 24.124], [0.824, 0.673, 22.728], [0.824, 4.454, 24.115], [9.519, 3.686, 18.762], [4.327, 8.452, 22.541], [6.45, 3.212, 19.269], [7.823, 4.452, 24.113], [8.152, 3.987, 17.254], [2.574, 0.356, 24.545], [6.035, 1.725, 20.697], [5.539, 9.736, 20.4], [2.239, 5.195, 18.681], [2.576, 7.042, 23.022], [9.571, 3.16, 24.488], [0.907, 0.265, 18.958], [9.545, 6.759, 20.95], [4.133, 0.734, 20.286], [10.212, 0.619, 17.444], [9.577, 8.413, 24.498], [7.855, 6.27, 19.981], [2.655, 6.845, 20.962], [4.183, 7.218, 18.608], [7.825, 5.928, 22.729], [9.574, 1.791, 23.017], [2.942, 9.624, 20.452], [9.576, 7.044, 23.023], [2.576, 5.601, 24.542], [0.454, 2.576, 17.753], [8.026, 4.306, 20.123], [9.356, 10.088, 20.71], [4.375, 3.703, 19.459], [2.576, 3.161, 24.48], [0.82, 3.2, 22.531], [9.576, 0.356, 24.549], [2.574, 1.79, 23.011], [7.824, 3.201, 22.528], [7.933, 3.929, 11.965], [9.574, 5.601, 24.543], [0.826, 5.925, 22.728], [1.325, 9.635, 13.532], [0.825, 8.451, 22.541], [2.224, 3.088, 19.063], [0.824, 9.707, 24.124], [6.075, 7.043, 23.021], [6.073, 3.158, 24.482], [7.181, 5.605, 16.73], [8.278, 1.856, 19.233], [7.172, 9.784, 18.509], [4.326, 5.926, 22.724], [2.574, 8.413, 24.495], [7.672, 7.256, 17.951], [10.058, 7.991, 14.578], [9.285, 3.072, 14.524], [8.306, 6.08, 15.14], [6.275, 5.245, 18.671], [5.197, 3.7, 11.164], [4.693, 9.158, 16.781], [2.594, 0.899, 11.292], [2.956, 5.338, 14.42], [7.788, 1.535, 10.403], [0.845, 7.334, 16.985], [9.688, 8.383, 10.406], [0.633, 3.877, 20.058], [8.509, 0.976, 16.274]]}, "structure_after_r2SCAN": {"cell_angstrom": [10.5, 10.5, 30.0], "elements": "Si O O O O O Si Si Si O O Si O O O O Si O Si O O Si Si O O O Si O O Si O O Si Si O Si O Si O O Si Si Si O O O O O Si O O O O O O O O O Si O O O Si O Si O Si O O O Si O Hf Hf Hf O O O O O O O O O O O O Hf Hf Hf O O Hf Hf Hf O Hf Hf O Hf Hf O O O O O Hf O O O Hf Hf O Hf O O O Hf O Hf O O O O O O O O Hf O O O O O O Hf Hf Hf O Hf O O O O O O Rb O O Ba Rb Rb Ba Rb Ba Ba O O", "tags": "11100010111010010101100000010100011110001100100101010010101101101001010122221122211221111112112221212121112211112111221221111222221221212221112211111111111111", "positions_angstrom": [[9.116, 4.875, 11.607], [9.009, 5.471, 10.074], [4.926, 9.99, 10.389], [1.648, 9.165, 5.829], [3.771, 7.743, 5.451], [7.476, 1.032, 6.092], [9.5, 6.378, 14.215], [8.667, 5.42, 8.505], [7.672, 10.385, 15.016], [1.662, 8.95, 10.566], [3.422, 1.177, 18.174], [5.131, 8.196, 6.238], [8.914, 10.179, 13.895], [7.151, 5.95, 8.385], [3.136, 3.356, 7.394], [3.78, 10.058, 13.771], [9.757, 3.975, 6.482], [1.38, 6.414, 11.071], [4.71, 3.02, 7.366], [0.239, 5.505, 14.724], [2.771, 4.378, 12.048], [0.182, 9.459, 6.445], [2.316, 7.725, 6.147], [6.136, 0.165, 8.114], [9.752, 8.157, 6.107], [8.655, 4.036, 7.671], [6.038, 0.501, 6.554], [3.017, 7.777, 12.617], [9.465, 2.635, 5.677], [1.553, 4.79, 11.111], [4.958, 1.707, 6.428], [1.26, 6.576, 5.728], [10.224, 6.617, 6.292], [2.647, 8.876, 13.785], [3.093, 3.393, 16.912], [4.745, 0.88, 14.068], [7.282, 8.972, 15.788], [5.891, 5.716, 7.396], [1.317, 1.88, 8.696], [0.708, 3.971, 7.2], [5.988, 9.619, 9.34], [4.106, 2.101, 16.97], [0.189, 0.71, 8.854], [9.818, 6.382, 7.864], [4.182, 1.304, 15.57], [0.458, 9.828, 8.021], [9.933, 0.17, 5.729], [6.315, 0.37, 14.292], [9.016, 1.282, 6.445], [9.209, 6.22, 12.59], [6.062, 6.858, 6.222], [10.255, 0.44, 10.336], [9.345, 1.273, 8.066], [4.539, 5.926, 8.288], [3.703, 7.306, 10.151], [2.402, 7.455, 7.757], [0.43, 10.281, 15.662], [9.585, 5.311, 5.554], [2.425, 7.706, 11.086], [1.857, 4.295, 9.584], [4.741, 8.423, 7.809], [2.578, 8.02, 15.13], [-0.14, 9.506, 14.351], [5.104, 2.772, 8.91], [7.807, 8.721, 17.332], [5.697, 9.625, 5.731], [1.774, 3.389, 8.265], [0.116, 4.185, 11.636], [5.662, 4.224, 6.796], [4.678, 2.025, 12.996], [3.788, 7.325, 8.564], [7.322, 8.839, 9.586], [3.948, 4.293, 23.933], [7.448, 9.546, 23.952], [5.698, 1.629, 22.837], [7.448, 0.514, 22.559], [4.982, 5.448, 16.119], [9.54, 5.58, 18.52], [5.699, 8.252, 24.321], [3.949, 3.04, 22.348], [7.452, 8.295, 22.366], [0.495, 7.807, 19.344], [9.364, 9.03, 17.417], [5.696, 5.441, 24.366], [5.694, 0.195, 24.373], [2.248, 1.822, 20.59], [5.599, 2.467, 17.45], [3.976, 7.894, 20.246], [7.226, 0.117, 20.055], [3.993, 5.198, 17.956], [5.772, 6.88, 20.652], [3.948, 0.513, 22.551], [0.457, 9.44, 20.347], [0.527, 5.898, 20.082], [3.947, 9.548, 23.948], [0.447, 0.514, 22.552], [0.448, 4.295, 23.939], [9.198, 3.605, 18.6], [3.95, 8.293, 22.365], [6.116, 3.152, 19.246], [7.446, 4.293, 23.937], [7.943, 3.92, 17.026], [2.198, 0.198, 24.369], [5.652, 1.587, 20.563], [5.19, 9.603, 20.101], [1.938, 5.112, 18.503], [2.199, 6.883, 22.846], [9.194, 3.001, 24.312], [0.658, 0.111, 18.786], [9.178, 6.655, 20.784], [3.775, 0.611, 20.129], [10.031, 0.512, 17.257], [9.201, 8.254, 24.322], [7.503, 6.209, 19.806], [2.312, 6.705, 20.784], [3.828, 7.14, 18.408], [7.448, 5.769, 22.553], [9.197, 1.632, 22.841], [2.592, 9.508, 20.348], [9.199, 6.884, 22.847], [2.2, 5.442, 24.366], [0.177, 2.482, 17.624], [7.722, 4.255, 19.972], [9.034, 10.082, 20.559], [4.061, 3.67, 19.346], [2.199, 3.002, 24.304], [0.443, 3.041, 22.355], [9.199, 0.197, 24.373], [2.198, 1.63, 22.835], [7.447, 3.042, 22.352], [7.927, 3.904, 11.955], [9.198, 5.442, 24.367], [0.449, 5.766, 22.552], [1.151, 9.522, 13.357], [0.448, 8.292, 22.365], [1.907, 3.031, 18.91], [0.448, 9.548, 23.948], [5.698, 6.884, 22.845], [5.697, 3.0, 24.306], [6.938, 5.518, 16.562], [7.903, 1.829, 19.147], [7.03, 9.706, 18.321], [3.949, 5.766, 22.548], [2.198, 8.254, 24.319], [7.41, 7.183, 17.773], [9.925, 7.945, 14.554], [9.2, 3.03, 14.494], [8.12, 6.045, 15.02], [6.004, 5.173, 18.488], [5.192, 3.808, 11.127], [4.527, 9.158, 16.708], [2.714, 0.876, 11.132], [2.819, 5.327, 14.37], [7.758, 1.492, 10.467], [0.774, 7.258, 16.918], [9.71, 8.389, 10.434], [0.322, 3.794, 19.906], [8.322, 0.873, 16.112]]}, "run_times": ["melt and quench of 2 cells with the learned potential PET-MAD, 64 runs (158 atoms): 2,030 to 7,822 s each on 4 vCPUs (AMD EPYC, Intel Xeon).", "r²SCAN relaxation, 126 runs (158 atoms): 132 to 1,208 s each on 16 vCPUs (AMD EPYC, Intel Xeon).", "HSE06 single point, 4 runs (158 atoms): 403 to 913 s each on 16 vCPUs (AMD EPYC, Intel Xeon)."]}